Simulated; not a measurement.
{"formula": "C8H8AgN3O3", "space_group": "P-1", "property": "electric field gradients and quadrupole couplings", "method": {"name": "r²SCAN+rVV10", "program": "dft", "known_error": "In our tests on 74 crystals, 83 quadrupole couplings of various elements lay typically 10% from the measured ones, and within 25% four times in five, though small ones can be far off."}, "notes": ["The gradients are for atoms at rest. Vzz is the tensor's principal value of largest size. A coupling is the size of eQVzz/h, for the isotope's tabulated quadrupole moment Q (Stone, IAEA, INDC(NDS)-0833, 2021). A site's number counts its element's sites in the structure's order.", "Our tests had no ²H, and no ¹⁴N in a molecule. Where water or a CH₃, NH₃ or NH₄ group turns, a measured coupling is an average, and can be far smaller.", "The remaining notes are on the crystal's structure and ground state.", "r²SCAN+rVV10 puts Cu's and Ag's filled d levels too high, so such a compound's gap is typically 0.6 to 1.1 eV too narrow, and can close."], "caution": "Some of these results are doubtful; see the notes after them.", "structure": {"cell": {"a": 6.691, "b": 8.008, "c": 9.38, "alpha": 70.16, "beta": 73.38, "gamma": 73.57}, "sites": [["Ag", "2i", 0.0315, 0.3492, 0.1977], ["C", "2i", 0.1851, 0.3068, 0.5006], ["C", "2i", 0.2336, 0.0723, 0.9868], ["C", "2i", 0.2343, 0.908, 0.1036], ["C", "2i", 0.3149, 0.0775, 0.8301], ["C", "2i", 0.3206, 0.3455, 0.588], ["C", "2i", 0.3178, 0.7519, 0.0572], ["C", "2i", 0.4066, 0.9196, 0.7834], ["C", "2i", 0.4039, 0.758, 0.8995], ["O", "2i", 0.0937, 0.1748, 0.568], ["O", "2i", 0.1847, 0.4084, 0.3656], ["O", "2i", 0.1986, 0.8123, 0.575], ["N", "2i", 0.1584, 0.2469, 0.9941], ["N", "2i", 0.1857, 0.3559, 0.8536], ["N", "2i", 0.2799, 0.257, 0.7528], ["H", "2i", 0.0946, 0.8225, 0.5137], ["H", "2i", 0.1661, 0.904, 0.224], ["H", "2i", 0.1773, 0.9347, 0.5829], ["H", "2i", 0.2906, 0.4907, 0.5729], ["H", "2i", 0.3153, 0.6223, 0.1447], ["H", "2i", 0.4882, 0.2985, 0.5376], ["H", "2i", 0.4741, 0.9228, 0.6632], ["H", "2i", 0.4692, 0.6324, 0.8676]], "relaxed_in": "r²SCAN+rVV10", "starting_structure": "a measured one from the Crystallography Open Database"}, "values": {"sites": {"Ag": {"Vzz_1e21_V_per_m2": -10.9, "asymmetry": 0.31}, "C1": {"Vzz_1e21_V_per_m2": 3.69, "asymmetry": 0.17}, "C2": {"Vzz_1e21_V_per_m2": -2.21, "asymmetry": 0.26}, "C3": {"Vzz_1e21_V_per_m2": 2.86, "asymmetry": 0.35}, "C4": {"Vzz_1e21_V_per_m2": -2.68, "asymmetry": 0.02}, "C5": {"Vzz_1e21_V_per_m2": 3.89, "asymmetry": 0.25}, "C6": {"Vzz_1e21_V_per_m2": 2.91, "asymmetry": 0.17}, "C7": {"Vzz_1e21_V_per_m2": 2.13, "asymmetry": 0.51}, "C8": {"Vzz_1e21_V_per_m2": 3.13, "asymmetry": 0.03}, "O1": {"Vzz_1e21_V_per_m2": -12.6, "asymmetry": 0.6, "isotope": "17O", "quadrupole_coupling_size_MHz": 7.79, "highest_NQR_line_MHz": 2.2}, "O2": {"Vzz_1e21_V_per_m2": -11.4, "asymmetry": 0.67, "isotope": "17O", "quadrupole_coupling_size_MHz": 7.03, "highest_NQR_line_MHz": 1.97}, "O3": {"Vzz_1e21_V_per_m2": 10.9, "asymmetry": 0.96, "isotope": "17O", "quadrupole_coupling_size_MHz": 6.75, "highest_NQR_line_MHz": 1.8}, "N1": {"Vzz_1e21_V_per_m2": -6.2, "asymmetry": 0.8, "Vzz_axis": "at 69° to its shortest bond (to N)", "isotope": "14N", "quadrupole_coupling_size_MHz": 3.06, "highest_NQR_line_MHz": 2.91}, "N2": {"Vzz_1e21_V_per_m2": -7.36, "asymmetry": 1.0, "isotope": "14N", "quadrupole_coupling_size_MHz": 3.64, "highest_NQR_line_MHz": 3.63}, "N3": {"Vzz_1e21_V_per_m2": -6.58, "asymmetry": 0.58, "Vzz_axis": "at 90° to its shortest bond (to N)", "isotope": "14N", "quadrupole_coupling_size_MHz": 3.25, "highest_NQR_line_MHz": 2.91}, "H1": {"Vzz_1e21_V_per_m2": 2.9, "asymmetry": 0.14, "isotope": "2H", "quadrupole_coupling_size_MHz": 0.2, "highest_NQR_line_MHz": 0.157}, "H2": {"Vzz_1e21_V_per_m2": 2.83, "asymmetry": 0.07, "isotope": "2H", "quadrupole_coupling_size_MHz": 0.196, "highest_NQR_line_MHz": 0.15}, "H3": {"Vzz_1e21_V_per_m2": 3.68, "asymmetry": 0.1, "isotope": "2H", "quadrupole_coupling_size_MHz": 0.254, "highest_NQR_line_MHz": 0.197}, "H4": {"Vzz_1e21_V_per_m2": 2.7, "asymmetry": 0.09, "isotope": "2H", "quadrupole_coupling_size_MHz": 0.186, "highest_NQR_line_MHz": 0.144}, "H5": {"Vzz_1e21_V_per_m2": 2.79, "asymmetry": 0.06, "isotope": "2H", "quadrupole_coupling_size_MHz": 0.193, "highest_NQR_line_MHz": 0.148}, "H6": {"Vzz_1e21_V_per_m2": 2.43, "asymmetry": 0.07, "isotope": "2H", "quadrupole_coupling_size_MHz": 0.168, "highest_NQR_line_MHz": 0.129}, "H7": {"Vzz_1e21_V_per_m2": 2.94, "asymmetry": 0.06, "isotope": "2H", "quadrupole_coupling_size_MHz": 0.203, "highest_NQR_line_MHz": 0.155}, "H8": {"Vzz_1e21_V_per_m2": 2.89, "asymmetry": 0.06, "isotope": "2H", "quadrupole_coupling_size_MHz": 0.199, "highest_NQR_line_MHz": 0.152}}}, "ground_state": {"method": "r²SCAN+rVV10", "program": "dft", "energy_above_hull_meV_per_atom": 258, "magnetic_order": "none"}, "notes_on_the_results": {"notes": ["By Löwdin's projections, N1's p orbital along the axis of Vzz holds 1.50 electrons, and the two across it 1.15 each on average; N2's p orbital along the axis of Vzz holds 1.45 electrons, and the two across it 1.09 each on average; N3's p orbital along the axis of Vzz holds 1.45 electrons, and the two across it 1.14 each on average. These counts move charge from anions to cations, so they compare only between sites with like neighbours, and to about 0.03 electron. In our tests such counts followed large changes of a gradient, but not always those of about 10%.", "Where the asymmetry is near 1, Vzz's sign and axis say little.", "The remaining notes are on the crystal's structure and ground state.", "Its volume ends 5% smaller than in the measured structure from which it began. The calculation leaves out thermal and zero-point expansion."]}, "run_times": {"this_property": ["r²SCAN+rVV10 single point with electric field gradients (46 atoms, 100 k-points): 24 s on 16 vCPUs (AMD EPYC).", "r²SCAN+rVV10 single point (46 atoms, 100 k-points): 34 s on 16 vCPUs (AMD EPYC).", "Together these used 15 vCPU-minutes."]}}